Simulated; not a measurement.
{"formula": "ErMoO4Br", "space_group": "P-1", "property": "relaxed structure and formation energy", "method": {"name": "r²SCAN", "program": "our DFT code", "known_error": "On compounds of trivalent lanthanides with 4f in the core in our tests, it missed measured volumes by 1.5% and five formation enthalpies by 0.1 eV per atom on average. Its competing phases and elements may have used any of our builds. Put on one zero, their energies agreed within 0.13 meV per atom in nine of ten, but about one magnetic run in fifty ended in another state."}, "notes": ["The hull is built from a list of measured and predicted phases of these elements, in the same method. Most of those were relaxed by a learned potential and then loosely by DFT, which in a few left the potential's cell as it was.", "A label such as Er1 counts that element's sites, in the structure's order.", "Er is calculated as trivalent, with its 4f electrons held in the core, so their moment and levels are left out. Its PAW file is pslibrary's, regenerated with an added f projector that was set by agreement with VASP.", "Holding 4f in the core leaves false steps in formation energy from one lanthanide to the next. In our tests against measurement, and relative to La₂O₃, the sesquioxides in plain r²SCAN are bound too weakly by 0.4 eV for each Pr, 0.25 for Nd and 0.1 for Sm, and too strongly by up to 0.1 for Tb to Er and 0.2 for Tm. Gd's and Lu's, with 4f in the valence, are 0.15 and 0.2 too weak on that scale. The steps are smaller in alloys. The energy above the hull mostly cancels these steps. A frozen 4f shell overstates the lanthanides' contraction. In our r²SCAN tests against measured cells, insulators' volumes were typically 2% too large with Pr or Nd and 1 to 2% too small with Dy to Tm, against 0.5% too large with Y, La or Lu.", "The gap in r²SCAN is usually too narrow, but the 4f levels that are left out, above all Pr's and Tb's, can really lie inside a wide gap, and make the real one narrower still."], "caution": "Some of these results are doubtful; see the notes after them.", "values": {"formation_energy_eV_per_atom": -2.656, "energy_above_hull_meV_per_atom": 0, "band_gap_eV": 2.26, "gap_is_direct": false, "least_direct_gap_eV": 2.52, "density_g_per_cm3": 5.55, "volume_Å3_per_atom": 17.39, "magnetic_order_without_4f_moments": "none", "dimensions_of_bonding": 3, "is_polar": false, "nearest_neighbours_Å": {"Mo–O": 1.74, "Er–O": 2.22, "Er–Br": 2.86}, "neighbours": {"Er1": "6 O at 2.22 to 2.36 Å and 1 Br at 2.99 Å [1 more Br at 3.93 Å]", "Er2": "4 O at 2.23 to 2.37 Å and 3 Br (1 at 2.86, 1 at 2.87 and 1 at 2.90 Å) [1 more O at 3.20 Å]", "Mo1 and Mo2": "4 O at 1.74 to 1.83 Å [MoO₄ tetrahedron, angles 104 to 115°]", "O1 and O3": "1 Mo at 1.82 to 1.83 Å and 2 Er at 2.25 to 2.37 Å", "O2, O4, O5, O6, O7 and O8": "1 Mo at 1.74 to 1.76 Å and 1 Er at 2.22 to 2.26 Å", "Br1": "2 Er at 2.86 and 2.90 Å (107° apart)", "Br2": "2 Er at 2.87 and 2.99 Å (135° apart)"}, "shortest_distances_of_other_pairs_Å": {"Er–Mo": 3.48, "Er–Er": 3.7, "Mo–Mo": 3.79}, "lowest_mixture_of_other_formulas": [{"formula": "Er2Mo3O12", "space_group": "C2/c", "share_of_atoms": 0.809, "formation_energy_eV_per_atom": -2.748, "structure_is_by_analogy": true}, {"formula": "ErBr3", "space_group": "C2/m", "share_of_atoms": 0.191, "formation_energy_eV_per_atom": -2.153, "structure_is_by_analogy": true}], "energy_above_that_mixture_meV_per_atom": -21}, "structure": {"cell": {"a": 6.906, "b": 7.174, "c": 10.743, "alpha": 102.63, "beta": 107.96, "gamma": 95.22}, "sites": [["Er", "2i", 0.1217, 0.3353, 0.2341], ["Er", "2i", 0.1668, 0.0998, 0.7314], ["Mo", "2i", 0.2251, 0.817, 0.1335], ["Mo", "2i", 0.2713, 0.5849, 0.6264], ["O", "2i", 0.0898, 0.0095, 0.1841], ["O", "2i", 0.1483, 0.6289, 0.1988], ["O", "2i", 0.1562, 0.7781, 0.703], ["O", "2i", 0.1544, 0.7364, 0.9576], ["O", "2i", 0.1668, 0.5033, 0.4483], ["O", "2i", 0.2288, 0.393, 0.697], ["O", "2i", 0.463, 0.3458, 0.3318], ["O", "2i", 0.5071, 0.1088, 0.796], ["Br", "2i", 0.2363, -0.0072, 0.478], ["Br", "2i", 0.314, 0.2801, 0.0169]], "relaxed_in": "r²SCAN", "before_relaxation": {"source": "a calculated one from the Materials Project", "space_group": "P-1", "cell": {"a": 6.925, "b": 7.245, "c": 10.929, "alpha": 104.37, "beta": 107.57, "gamma": 94.02}, "sites": [["Er", "2i", 0.1144, 0.3414, 0.2317], ["Er", "2i", 0.1515, 0.1145, 0.7308], ["Mo", "2i", 0.2314, 0.8132, 0.1338], ["Mo", "2i", 0.2734, 0.5915, 0.6277], ["O", "2i", 0.1007, 0.0169, 0.1826], ["O", "2i", 0.1299, 0.6397, 0.2011], ["O", "2i", 0.1543, 0.7916, 0.7031], ["O", "2i", 0.1638, 0.7288, 0.9571], ["O", "2i", 0.1702, 0.5045, 0.4491], ["O", "2i", 0.2217, 0.4069, 0.7004], ["O", "2i", 0.4574, 0.3459, 0.3281], ["O", "2i", 0.4977, 0.1271, 0.7935], ["Br", "2i", 0.2385, 0.003, 0.4814], ["Br", "2i", 0.3085, 0.2829, 0.0183]]}}, "notes_on_the_results": {"notes": ["DFT reaches this structure both by itself and after a learned potential has taken the relaxation's first steps. No distortion of lower symmetry was looked for, except any that an order of spins or orbitals brings, so the crystal may be unstable against one.", "Through its 6 O and 1 Br, Er1 shares an edge with 1 Er, and corners with 1 Er and 6 Mo. Through its 4 O and 3 Br, Er2 shares edges with 2 Er, and corners with 1 Er and 4 Mo. Through its 4 O, each Mo shares corners with 5 Er.", "The formation energy is relative to hcp Er (taken without spin, though weak 5d moments would lower that metal by about 20 meV per atom in r²SCAN with 4f frozen), bcc Mo, O₂ molecules and solid Br₂.", "Learned potentials relaxed some other structures of this formula and put them higher, and DFT didn't calculate them, so one may still be lower.", "No moments survive from a start with parallel spins.", "The band gap is indirect, from the zone-boundary point k = (0, 0.5, −0.5) to the zone-boundary point k = (0.5, 0, −0.5). The least direct gap lies at the zone-boundary point k = (0, 0.5, −0.5). Here k is in the reciprocal axes of the conventional cell."]}, "run_times": {"relaxation_and_ground_state": ["The learned potential PET-OMat, first guess at the structure, which DFT may not use (28 atoms): 13 s on 4 vCPUs (Intel Xeon).", "Our DFT code, r²SCAN single point, 3 runs (28 atoms): from 13 s (20 k-points, spin-polarised) to 26 s (84 k-points) on 16 vCPUs (AMD EPYC), summing to 59 s.", "Our DFT code, r²SCAN relaxation, 2 runs (28 atoms, 6 steps): 15 s (18 k-points) and 18 s (24 k-points) on 16 vCPUs (AMD EPYC).", "Our DFT code, r²SCAN single point with band energies, 2 runs (28 atoms, 24 k-points): 19 s (bands at 52 k-points) and 20 s (bands at 88 k-points) on 16 vCPUs (AMD EPYC).", "Together these used 36 vCPU-minutes."]}}